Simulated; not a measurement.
{"reaction": "[Sb(OH)₃] + NH₂OH ⇌ [Sb(NH₂OH)(OH)₃]", "what": "Exchange of hydroxide, oxide or water for NH₂OH, to give Sb(III) with 1 × hydroxylamine, at a net charge of 0", "ligand": {"name": "hydroxylamine", "as_a_neutral_molecule": "NH₂OH", "SMILES_without_its_movable_protons,_and_with_its_donors_numbered": "[NH2:1][O-:2]"}, "about": "An equilibrium in water at 25 °C and infinite dilution, of the sort that decides what wet etches, cleans and polishes dissolve and keep in solution. A complex here has one central atom, and is given in its lowest form found, with whatever number of bound waters that has. Ions and ligands are crossed to fill series, so many of these species would really precipitate, polymerise or react further, or form too slowly to be seen, and none of that is considered.", "series": ["Exchange of hydroxide, oxide or water for NH₂OH, to give M(III) with 1 × hydroxylamine, at a net charge of 0", "Exchange of hydroxide, oxide or water for L, with a charge of 0, to give Sb(III) with 1 × L, at a net charge of 0", "Exchange of hydroxide, oxide or water for NH₂OH, to give Sb(III) with n × hydroxylamine, at a net charge of 0", "Exchange of hydroxide, oxide or water for NH₂OH, to give Sb(III) with 1 × hydroxylamine, at a net charge of q"], "method": {"solvent": "There are two models of the water, both inside a continuum. The fuller one gives each solute 12 explicit outer waters, beyond any that are bound to its centre. The other has no outer waters. The continuum has no hydrogen bonds, and hydrates small or highly charged ions too weakly, so without outer waters a reaction that neutralises charge is often too favourable by many powers of ten.", "structures": "The learned potential OrbMol-v2, with a cheap continuum and corrections from DFT, searched the number of bound waters, the donors, the protons' places, the shape and the conformation. The lowest forms were then relaxed in B3LYP-D4 by PySCF, in C-PCM water with SMD's radii, with def2-SVP on H to F, def2-TZVP on heavier atoms (less the main groups' f functions), and diffuse functions on N, chalcogens and halogens. They were ranked by their free energy in ωB97M-V, the main method, less 8 kJ/mol for each bound water, which is our estimate of its gain from outer waters. The lowest was given outer waters, as were any close second and any likely form with one or two more bound waters, which may last only among outer ones. The lowest of those was then taken, by that method and the potential's vibrations, or by DFT's own where those were in doubt. It's used in every method. The model with no outer waters uses the form from which that cluster was begun, which needn't be its own lowest. Except under its clusters, a species is described below as it is with no outer waters.", "outer_waters": "The learned potential searched about 250 arrangements of the outer waters on that form, and B3LYP-D4 relaxed the whole of the likeliest cluster in which the solute keeps its protons and ligands. Its vibrations are from one-sided differences of DFT's forces, less the potential's estimate of their anharmonic error. A solute X has the chemical potential of X(H₂O)₁₂, less that of (H₂O)₁₂ at a twelfth of the liquid's concentration. One minimum so stands for the liquid's many arrangements. Bound waters may come off as it relaxes, which leaves more than 12 outer ones, and those further ones are subtracted at water's own chemical potential. The solute's conformation isn't searched again among the waters, so it may keep an inner hydrogen bond that they would really open. A free ligand, or an ion with only water's ligands, usually has the mean of two or three independent searches. Any CCSD(T) value with outer waters is ωB97M-V's, plus what CCSD(T) changes in the reaction without them, in which each proton is for this counted as H₃O⁺ less H₂O. There is none if a species has another form among the waters.", "free_energies": "All methods share the terms for nuclear motion: a rigid rotor with B3LYP-D4's unscaled harmonic vibrations, from differences of its forces, with Grimme's free-rotor entropy for modes under about 100 cm⁻¹. Small imaginary wavenumbers, which waters' nearly free turns often give, count as real. The terms include the spin's multiplicity and the symmetry number, which for a complex and its clusters is that of its donors on the nearest ideal polyhedron, halved if it's chiral and its ligand isn't. A linear complex has the whole molecule's, if that is larger. Other forms, conformers and orbital degeneracy aren't counted. Solutes are at 1 mol/L, and water is the pure liquid.", "energies": "Final energies are single points by PySCF, in the def2-TZVPD basis with density fitting, in SMD's continuum of water at 25 °C, with SMD18's radii for Br and I and at least 2 Å for each metal. Elements past Kr have def2's scalar-relativistic core potentials, and there is no other relativity, no spin–orbit coupling and no counterpoise correction. The second continuum is C-PCM, with 1.2 times the van der Waals radii (1.32 Å for H, and at least 2.4 Å for metals) and no surface tensions. The values in a vacuum are on the same structures. There most ions with two or more negative charges don't bind their last electrons, which only the basis holds in. CCSD(T) is a composite estimate of its basis limit in a vacuum, with ωB97M-V's solvation energy added: Hartree–Fock in quadruple zeta, MP2's correlation extrapolated from triple and quadruple zeta (both by PySCF), and Psi4's DLPNO-CCSD(T) less its local MP2 in triple zeta, with its normal cut-offs, but for a tight one on pairs and looser ones on triples. The bases are jun-cc-pV(n+d)Z for H, B to F and Al to Cl, cc-pwCVnZ for the d block, and aug-cc-pwCVnZ less its highest diffuse shell for the heavier p block, with core potentials from Cu on. The d block's outer cores and the heavier p block's d shells are correlated, and other cores are frozen. On 14 small reactions of ours, the local approximation was 0.014 eV (0.6% of their mean size) from canonical CCSD(T) on average, and at most 0.04 eV (3%), and bound every complex a little too weakly.", "water": "With outer waters, a water molecule's chemical potential is the step from (H₂O)₁₂ to (H₂O)₁₃, by the means of about 16 searches of each. Without them, it's that of one molecule in the continuum, at 55.34 mol/L.", "properties": "Charges, spins and Wiberg's bond orders are of ωB97M-V's orbitals in SMD, in intrinsic atomic orbitals that are built on the free atoms' Hartree–Fock orbitals. The frontier levels are that calculation's too, where the lowest empty one is often a diffuse state, and the dipole is about the centre of mass.", "tests": "Of 464 species that were searched again with twice the starts, 13 came out over 14 kJ/mol lower with outer waters, which is 2.5 powers of ten in a constant, and 13 as much higher. The largest fall was 25 kJ/mol. Of 925 searches of outer waters on ions that had several, 1 ended over 25 kJ/mol above their middle one, or the lower of two. Such a stray is left out, but wouldn't be noticed in a complex with a ligand, which nearly always has only one. In 189 reactions with no outer waters, ωB97M-V/def2-QZVPPD was 2.9 kJ/mol from the main method on average (4.2% of their free energies' mean size). In 189 reactions with no outer waters, ωB97M-V by Psi4 was 0.9 kJ/mol from the main method on average (1.3% of their free energies' mean size).", "runs": "The runs below include those on rival forms, whose warnings needn't apply to the forms that are used."}, "results": [{"model": "with 12 outer waters", "equation": "[Sb(OH)₃] + NH₂OH ⇌ [Sb(NH₂OH)(OH)₃]", "known_error": "We found too few measured constants of this sort to check it. As a rough guide, this is the check of our binding constants. Against 553 binding constants that were measured, or follow from measured constants, ωB97M-V's values with 12 outer waters were 2.5 powers of ten off on average (50% of their mean size), with a mean error of +1.8.", "scatter": "Independent searches of one solute's outer waters scatter by about 6 kJ/mol, which here is a standard deviation of about 1.4 in the value.", "log₁₀ K of exchange": {"ωB97M-V": 1.7, "PBE0-D3(BJ)": 1.4, "r²SCAN-D4": 1.1, "CCSD(T)": 0.4}, "agreement": "The 4 methods agree in sign, and span 1.3, or 76% of ωB97M-V's value. They share the structures and the model of the water, whose errors aren't in that spread."}, {"model": "with no outer waters", "equation": "[Sb(OH)₃] + NH₂OH ⇌ [Sb(NH₂OH)(OH)₃]", "known_error": "We found too few measured constants of this sort to check it. As a rough guide, this is the check of our binding constants. Against 553 binding constants that were measured, or follow from measured constants, ωB97M-V's values with no outer waters were 9.3 powers of ten off on average (185% of their mean size), with a mean error of +9.3.", "log₁₀ K of exchange": {"ωB97M-V": -2.8, "PBE0-D3(BJ)": -2.0, "r²SCAN-D4": -1.7, "LC-ωPBE-D3(BJ)": -2.7, "CCSD(T)": -4.1}, "agreement": "The 5 methods agree in sign, and span 2.4, or 86% of ωB97M-V's value. They share the structures and the model of the water, whose errors aren't in that spread.", "in_another_continuum": {"ωB97M-V in C-PCM": -0.9}}], "free_energy's_parts_kJ_per_mol": {"ωB97M-V energy in a vacuum": -83.8, "ωB97M-V SMD solvation": 51.9, "B3LYP-D4 nuclear motion, with spin and symmetry": 47.9, "total with no outer waters": 16.1, "ωB97M-V change to the model with outer waters": -25.8, "total with 12 outer waters": -9.7}, "species": [{"species": "[Sb(OH)₃]", "spin": "singlet", "coordination_number": 3, "shape": "trigonal pyramidal", "bonds_to_the_centre": [{"donor": "OH", "B3LYP-D4_lengths_Å": [2.009, 2.013, 2.023], "ωB97M-V_bond_orders": [0.71, 0.71, 0.69]}], "ωB97M-V_charges_e": {"Sb": 1.64, "OH, on average": -0.55}, "most_positive_proton": {"on": "O", "ωB97M-V_charge_e": 0.399, "B3LYP-D4_bond_length_Å": 0.972}, "ωB97M-V_levels_eV": {"highest filled": -9.893, "lowest empty": 0.822}, "ωB97M-V_dipole_D": 8.41, "ωB97M-V_SMD_solvation_energy_kJ_per_mol": -112.7, "CCSD_T1_diagnostic": 0.017, "B3LYP-D4_zero_point_energy_kJ_per_mol": 98.9, "B3LYP-D4_symmetric_stretch_of_the_bonds_to_the_centre_cm⁻¹": 568, "symmetry_number": 3, "searched": {"relaxations by the learned potential": 264, "constitutions ranked by DFT": 8, "forms that DFT began to relax": 7}, "other_forms": [{"form": "[Sb(OH)₃(H₂O)]", "spin": "singlet", "shape": "seesaw", "donors": {"OH": 3, "H₂O": 1}, "free_energy_above_it_with_no_outer_waters_kJ_per_mol": {"ωB97M-V": 10.8, "PBE0-D3(BJ)": 11.5, "r²SCAN-D4": 9.5, "LC-ωPBE-D3(BJ)": 12.9}}], "forms_compared_with_outer_waters": {"about": "Each is from its own search, and as DFT left it. Their free energies are by ωB97M-V and the learned potential's vibrations, and are unsure by about 10 kJ/mol. ", "forms": [{"form": "[Sb(OH)₃]", "spin": "singlet", "shape": "trigonal pyramidal", "donors": {"OH": 3}, "free_energy_kJ_per_mol": 0}, {"form": "[Sb(OH)₃(H₂O)]", "spin": "singlet", "shape": "seesaw", "donors": {"OH": 3, "H₂O": 1}, "free_energy_kJ_per_mol": 4}]}, "its_clusters_with_outer_waters": [{"hydrogen_bonds_given_to_the_outer_waters": 3, "hydrogen_bonds_taken_from_them": 4, "ωB97M-V_charge_on_them_e": -0.1, "B3LYP-D4_bonds_to_the_centre_Å": {"OH": [2.003, 2.014, 2.031]}, "ωB97M-V_chemical_potential_less_that_with_no_outer_waters_kJ_per_mol": 12.0}, {"hydrogen_bonds_given_to_the_outer_waters": 3, "hydrogen_bonds_taken_from_them": 4, "ωB97M-V_charge_on_them_e": -0.09, "B3LYP-D4_bonds_to_the_centre_Å": {"OH": [2.003, 2.004, 2.029]}, "ωB97M-V_chemical_potential_less_that_with_no_outer_waters_kJ_per_mol": 17.4}]}, {"species": "NH₂OH", "spin": "singlet", "the_ligands'_movable_protons_are_on": {"O on N": 1}, "most_positive_proton": {"on": "O", "ωB97M-V_charge_e": 0.421, "B3LYP-D4_bond_length_Å": 0.969}, "ωB97M-V_most_negative_donor's_charge_e": -0.55, "ωB97M-V_levels_eV": {"highest filled": -10.035, "lowest empty": 1.509}, "ωB97M-V_dipole_D": 0.78, "ωB97M-V_SMD_solvation_energy_kJ_per_mol": -21.9, "CCSD_T1_diagnostic": 0.0104, "B3LYP-D4_zero_point_energy_kJ_per_mol": 104.1, "symmetry_number": 1, "searched": {"relaxations by the learned potential": 132, "constitutions ranked by DFT": 2, "forms that DFT began to relax": 3}, "its_clusters_with_outer_waters": [{"hydrogen_bonds_given_to_the_outer_waters": 2, "hydrogen_bonds_taken_from_them": 2, "ωB97M-V_charge_on_them_e": -0.06, "ωB97M-V_chemical_potential_less_that_with_no_outer_waters_kJ_per_mol": 6.5}, {"hydrogen_bonds_given_to_the_outer_waters": 2, "hydrogen_bonds_taken_from_them": 2, "ωB97M-V_charge_on_them_e": -0.05, "ωB97M-V_chemical_potential_less_that_with_no_outer_waters_kJ_per_mol": 9.8}, {"hydrogen_bonds_given_to_the_outer_waters": 1, "hydrogen_bonds_taken_from_them": 2, "ωB97M-V_charge_on_them_e": -0.06, "ωB97M-V_chemical_potential_less_that_with_no_outer_waters_kJ_per_mol": 15.2}]}, {"species": "[Sb(NH₂OH)(OH)₃]", "spin": "singlet", "coordination_number": 4, "shape": "seesaw", "opposite_each_other": ["OH and amine N of NH₂OH"], "bonds_to_the_centre": [{"donor": "amine N of NH₂OH", "B3LYP-D4_lengths_Å": [2.63], "ωB97M-V_bond_orders": [0.23]}, {"donor": "OH", "B3LYP-D4_lengths_Å": [2.023, 2.047, 2.07], "ωB97M-V_bond_orders": [0.69, 0.64, 0.62]}], "ωB97M-V_charges_e": {"Sb": 1.58, "NH₂OH": 0.07, "OH, on average": -0.55}, "the_ligands'_movable_protons_are_on": {"O on N": 1}, "most_positive_proton": {"on": "O", "ωB97M-V_charge_e": 0.392, "B3LYP-D4_bond_length_Å": 0.972}, "ωB97M-V_levels_eV": {"highest filled": -9.36, "lowest empty": 0.916}, "ωB97M-V_dipole_D": 5.22, "ωB97M-V_SMD_solvation_energy_kJ_per_mol": -82.7, "CCSD_T1_diagnostic": 0.015, "B3LYP-D4_zero_point_energy_kJ_per_mol": 212.1, "symmetry_number": 1, "searched": {"relaxations by the learned potential": 528, "constitutions ranked by DFT": 38, "forms that DFT began to relax": 13}, "other_forms": [{"form": "[Sb(NH₂O)(OH)₂]", "spin": "singlet", "shape": "trigonal pyramidal", "donors": {"O on N of NH₂O": 1, "OH": 2}, "free_energy_above_it_with_no_outer_waters_kJ_per_mol": {"ωB97M-V": 0.2, "PBE0-D3(BJ)": 1.7, "r²SCAN-D4": 3.7, "LC-ωPBE-D3(BJ)": -0.5}}, {"form": "[Sb(NH₂O)(OH)₂(H₂O)]", "spin": "singlet", "shape": "seesaw", "donors": {"O on N of NH₂O": 1, "H₂O": 1, "OH": 2}, "free_energy_above_it_with_no_outer_waters_kJ_per_mol": {"ωB97M-V": 8.5, "PBE0-D3(BJ)": 7.4, "r²SCAN-D4": 5.3, "LC-ωPBE-D3(BJ)": 9.8}}], "B3LYP-D4_harmonic_wavenumbers_cm⁻¹": "62 100 121 150 154 206 218 234 254 287 336 453 467 491 541 694 805 855 873 991 1147 1310 1512 1618 3289 3449 3534 3764 3766 3777", "B3LYP-D4_atoms_Å": "Sb 0.000 0.000 0.000; N 1.774 1.939 0.085; O 1.481 2.914 -0.902; H 2.712 1.581 -0.116; H 1.818 2.422 0.989; O -0.738 1.523 -1.151; O 1.423 -0.584 -1.314; O -1.224 -1.354 -0.977; H 0.600 2.601 -1.239; H -1.125 1.179 -1.974; H 1.112 -1.366 -1.799; H -2.024 -1.523 -0.454", "forms_compared_with_outer_waters": {"about": "Each is from its own search, and as DFT left it. Their free energies are by ωB97M-V and the learned potential's vibrations, and are unsure by about 10 kJ/mol. ", "forms": [{"form": "[Sb(NH₂OH)(OH)₃]", "spin": "singlet", "shape": "seesaw", "donors": {"amine N of NH₂OH": 1, "OH": 3}, "the_ligands'_movable_protons_are_on": {"O on N": 1}, "free_energy_kJ_per_mol": 0}, {"form": "[Sb(NH₂O)(OH)₂]", "spin": "singlet", "shape": "trigonal pyramidal", "donors": {"O on N of NH₂O": 1, "OH": 2}, "free_energy_kJ_per_mol": 14}]}, "its_clusters_with_outer_waters": [{"hydrogen_bonds_given_to_the_outer_waters": 3, "hydrogen_bonds_taken_from_them": 5, "ωB97M-V_charge_on_them_e": -0.19, "B3LYP-D4_bonds_to_the_centre_Å": {"amine N of NH₂OH": [2.685], "OH": [2.028, 2.033, 2.064]}, "ωB97M-V_chemical_potential_less_that_with_no_outer_waters_kJ_per_mol": -0.7}], "the_first_cluster's_B3LYP-D4_atoms_Å": "Sb 0.000 0.000 0.000; N 0.924 2.447 0.607; O 1.194 3.125 -0.612; H 1.801 2.409 1.135; H 0.277 3.038 1.137; O 0.332 0.931 -1.771; O 1.968 -0.286 0.421; O -0.088 -1.796 -1.013; H 0.926 2.441 -1.288; H 1.054 0.515 -2.321; H 2.257 -1.226 0.338; H -0.400 -2.504 -0.397; O 1.550 -3.609 2.178; H 1.511 -2.891 2.854; H 2.185 -3.295 1.496; O 2.418 -0.076 -3.214; H 3.088 0.231 -2.561; H 2.335 -1.041 -3.033; O 5.504 -1.149 0.206; H 5.096 -0.415 -0.326; H 6.337 -1.372 -0.237; O 4.001 0.692 -1.063; H 3.220 0.446 -0.503; H 4.086 1.671 -0.977; O 3.231 -2.767 0.135; H 4.104 -2.313 0.123; H 2.941 -2.853 -0.802; O -0.830 -3.690 0.880; H -0.959 -4.595 0.562; H 0.031 -3.708 1.377; O 2.790 0.416 2.880; H 2.495 0.205 1.955; H 3.768 0.275 2.878; O 3.937 3.444 -0.787; H 2.951 3.439 -0.779; H 4.180 3.933 -1.587; O 1.663 2.728 3.832; H 2.093 1.902 3.501; H 1.405 2.523 4.742; O 2.014 -2.669 -2.330; H 1.167 -2.386 -1.867; H 1.781 -3.424 -2.890; O 1.447 -1.614 4.100; H 0.543 -1.287 4.224; H 1.942 -0.851 3.703; O 5.492 -0.120 2.760; H 6.048 0.674 2.769; H 5.583 -0.485 1.846; O -1.942 1.297 -3.247; H -1.893 2.201 -3.592; H -1.108 1.182 -2.726"}], "run_times": ["a search by a learned potential (OrbMol-v2, with a cheap continuum), with single points by B3LYP-D4 in C-PCM water in PySCF, 4 runs (3 to 15 atoms): 18 to 108 s each on 8 vCPUs (AMD EPYC, Intel Xeon).", "relaxation of the likeliest forms by B3LYP-D4 in C-PCM water, in PySCF, 6 runs (3 to 13 atoms): 17 to 238 s each on 4 vCPUs (AMD EPYC, Intel Xeon).", "a search by a learned potential (OrbMol-v2, with a cheap continuum), with single points and forces by B3LYP-D4 in C-PCM water in PySCF, 3 runs (12 to 15 atoms): 109 to 303 s each on 8 vCPUs (AMD EPYC).", "vibrations by B3LYP-D4 in C-PCM water, in PySCF, 7 runs (3 to 12 atoms): 5 to 254 s each on 4 vCPUs (AMD EPYC, Intel Xeon).", "def2-TZVPD single points in PySCF, in four functionals in SMD water, and in ωB97M-V also in C-PCM and a vacuum, 13 runs (3 to 12 atoms): 11 to 190 s each on 4 vCPUs (AMD EPYC, Intel Xeon).", "a search for forms with more bound waters by a learned potential (OrbMol-v2, with a cheap continuum), with single points by B3LYP-D4 in C-PCM water in PySCF, 2 runs (13 to 15 atoms): 33 to 38 s each on 8 vCPUs (AMD EPYC, Intel Xeon).", "a search of outer waters by a learned potential (OrbMol-v2, with a cheap continuum), 10 runs (41 to 51 atoms): 504 to 774 s each on 32 vCPUs (AMD EPYC).", "relaxation with outer waters by B3LYP-D4 in C-PCM water, in PySCF, 10 runs (41 to 51 atoms): 337 to 946 s each on 16 vCPUs (AMD EPYC, Intel Xeon).", "def2-TZVPD single points in PySCF, in three functionals in SMD water, 7 runs (43 to 51 atoms): 534 to 1,114 s each on 16 vCPUs (AMD EPYC, Intel Xeon).", "vibrations with outer waters by B3LYP-D4 in C-PCM water, in PySCF, 7 runs (41 to 51 atoms): 809 to 1,789 s each on 32 vCPUs (AMD EPYC, Intel Xeon).", "def2-TZVPD single points in PySCF, in three functionals in SMD water, 3 runs (41 atoms): 702 to 901 s each on 8 vCPUs (AMD EPYC, Intel Xeon).", "relaxation of the likeliest forms by B3LYP-D4 in C-PCM water, in PySCF (15 atoms): 86 s on 8 vCPUs (AMD EPYC)."]}